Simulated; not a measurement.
{"formula": "YSc2Cu4Ge2Si2", "space_group": "Immm", "property": "electric field gradients and quadrupole couplings", "method": {"name": "r²SCAN", "program": "dft", "known_error": "In our tests on 74 crystals, 83 quadrupole couplings of various elements lay typically 10% from the measured ones, and within 25% four times in five, though small ones can be far off."}, "notes": ["The gradients are for atoms at rest. Vzz is the tensor's principal value of largest size. A coupling is the size of eQVzz/h, for the isotope's tabulated quadrupole moment Q (Stone, IAEA, INDC(NDS)-0833, 2021)."], "caution": "Some of these results are doubtful; see the notes after them.", "values": {"sites": {"Y": {"Vzz_1e21_V_per_m2": 2.8, "asymmetry": 0.21}, "Sc": {"Vzz_1e21_V_per_m2": 1.77, "asymmetry": 0.48, "isotope": "45Sc", "quadrupole_coupling_size_MHz": 9.43, "highest_NQR_line_MHz": 1.97}, "Cu": {"Vzz_1e21_V_per_m2": -1.22, "asymmetry": 0.56, "Vzz_axis": "towards a neighbouring Cu", "isotope": "63Cu", "quadrupole_coupling_size_MHz": 6.47, "highest_NQR_line_MHz": 3.4}, "Ge": {"Vzz_1e21_V_per_m2": 5.91, "asymmetry": 0.9, "isotope": "73Ge", "quadrupole_coupling_size_MHz": 28.0, "highest_NQR_line_MHz": 4.35}, "Si": {"Vzz_1e21_V_per_m2": 2.7, "asymmetry": 0.72}}}, "structure": {"cell": {"a": 3.975, "b": 6.582, "c": 13.302}, "sites": [["Y", "2a", 0, 0, 0], ["Sc", "4j", 0.5, 0, 0.3725], ["Cu", "8l", 0, 0.3074, 0.3229], ["Ge", "4h", 0, 0.1869, 0.5], ["Si", "4i", 0, 0, 0.2209]], "relaxed_in": "r²SCAN", "starting_structure": "a calculated one from the Open Quantum Materials Database"}, "ground_state": {"method": "r²SCAN", "program": "dft", "energy_above_hull_meV_per_atom": 1, "magnetic_order": "none"}, "notes_on_the_results": {"notes": ["By Löwdin's projections, Cu's d orbitals hold 9.69 electrons, and dxy + dx²−y² − (dxz + dyz)/2 − dz² is +0.02, with z along the axis of Vzz. These counts move charge from anions to cations, so they compare only between sites with like neighbours, and to about 0.03 electron. A positive imbalance makes Vzz more positive, but uneven p orbitals, which aren't counted, often outweigh it.", "At Y, Sc, Ge and Si, a coarser mesh of k-points may change the gradient by up to a quarter, or by 0.04 × 10²¹ V/m² where it is small.", "Where the asymmetry is near 1, Vzz's sign and axis say little."]}, "run_times": {"this_property": ["r²SCAN single point with electric field gradients (11 atoms, 1,080 k-points): 16 s on 16 vCPUs (AMD EPYC).", "r²SCAN single point with electric field gradients (11 atoms, 540 k-points): 22 s on 4 vCPUs (AMD EPYC).", "r²SCAN single point (11 atoms, 540 k-points): 42 s on 4 vCPUs (AMD EPYC).", "Together these used 8.5 vCPU-minutes."]}}